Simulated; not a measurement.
{"formula": "Sr2La4Mg2RuO12", "space_group": "I4/mmm", "property": "magnetic ground state among collinear orders", "method": {"name": "r²SCAN", "program": "dft", "known_error": "On oxides and halides that come out as metals without a U in our tests, it told rightly whether a magnet has a net moment or is an antiferromagnet in 25 of 44, and gave moments to 32 of 38 that have no magnetic order. Its competing phases and elements may have used any of our builds. Put on one zero, their energies agreed within 0.13 meV per atom in nine of ten, but about one magnetic run in fifty ended in another state."}, "notes": ["The moments are spins alone, and a site's is that within a sphere whose radius is about 0.4 of its atom's shortest bond. That holds only a third to three quarters of a 4d or 5d ion's spin.", "A label such as O1 counts that element's sites, in the structure's order.", "Without a U, r²SCAN can turn an insulating oxide or halide with moments into a metal.", "r²SCAN can give a metal moments that are too large, or that the real one lacks, and can choose the wrong order."], "caution": "Some of these results are doubtful; see the notes after them.", "values": {"magnetic_order": "ferromagnetic", "kind_of_order_is_decided_in_this_method": false, "net_moment_μB_per_formula_unit": 2.0, "magnetisation_T": 0.082, "site_moments_μB": {"Ru": 1.08, "O1": 0.22}, "spin_polarisation_at_fermi_level_percent": -94, "whole_band_gap_of_the_insulating_spin_eV": 0.27, "list_of_orders": [{"order": "parallel spins", "energy_meV_per_magnetic_atom": 0}, {"order": "spins opposed in none of the Ru–Ru pairs at 3.88 Å and all at 19.12 Å", "energy_meV_per_magnetic_atom": 0.0}, {"order": "spins opposed in 1/4 of the Ru–Ru pairs at 3.88 Å and 1/4 at 19.12 Å", "energy_meV_per_magnetic_atom": 1.6}, {"order": "spins opposed in half of the Ru–Ru pairs at 3.88 Å and half at 19.12 Å", "energy_meV_per_magnetic_atom": 46}, {"order": "spins opposed in all of the Ru–Ru pairs at 3.88 Å and half at 19.12 Å (0.7 μB on Ru)", "energy_meV_per_magnetic_atom": 113}]}, "structure": {"cell": {"a": 3.88, "c": 37.847}, "sites": [["Sr", "4e", 0, 0, 0.4518], ["La", "4e", 0, 0, 0.1212], ["La", "4e", 0, 0, 0.2125], ["Mg", "4e", 0, 0, 0.3335], ["Ru", "2a", 0, 0, 0], ["O", "4c", 0, 0.5, 0], ["O", "4e", 0, 0, 0.055], ["O", "4e", 0, 0, 0.2741], ["O", "4e", 0, 0, 0.3899], ["O", "8g", 0, 0.5, 0.1669]], "relaxed_in": "r²SCAN", "starting_structure": "a calculated one from the Alexandria database"}, "ground_state": {"method": "r²SCAN", "program": "dft", "energy_above_hull_meV_per_atom": 51}, "notes_on_the_results": {"notes": ["By their coarse meshes of k-points, the list's energies can be several meV off.", "The polarisation is averaged over about 0.1 eV, and is negative since it favours the minority spin.", "Another structure of this formula, one from the Materials Project in space group P4/nmm, lies 9 meV per atom below the crystal.", "The magnetic order is undecided, since the lowest states are too close to rank with confidence. One of them has opposed spins and no net moment, and the values are for another. The pairs that O bridges at over 140° are Ru–O–Ru at 3.88 Å (180°).", "This is the lowest state found from six collinear starts. The list's distances and energies, per Ru, are from rougher runs with fewer k-points, on the structure relaxed from parallel spins. With the full k-points, and relaxed only where that promised a gain, the best other state lies within 0.1 meV per Ru of it. The list leaves out the state without moments, which lies at +161.", "The Ru ions lie on a symmetry axis and, by a rough count from the net moment, may have their d level partly filled, and no run started from a Jahn–Teller distortion that alternates from ion to ion. So r²SCAN could have missed a gap that needs such a distortion, or an order of the orbitals or charges.", "It is a half-metal, with its gap in the majority spin. The polarisation's average reaches an edge of that gap, so the polarisation isn't a half-metal's 100% in the other spin, and the crystal may only be near one.", "The ground state leaves out spin–orbit coupling, which is strong on Ru, and can change or remove the moments, and with them the order and any gap."]}}